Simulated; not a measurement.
{"formula": "Sr4FePtO8", "space_group": "Cmmm", "property": "lattice thermal conductivity", "of": {"temperature_K": 300}, "method": {"name": "the phonons' Boltzmann equation with three-phonon, four-phonon and isotope scattering but none by electrons or spins, and wave-like tunnelling between branches, on forces from r²SCAN+U", "program": "The DFT code, phono3py 4.13 and FourPhonon 1.3, with our own scripts for the force constants", "known_error": "In our test on six metals, against the lattice's part in published calculations that have the electrons' scattering, three came within 15% and three were about 2 to 4 times too high, and four carbides and nitrides that we checked for their high values were 4 to 9 times too high."}, "notes": ["The crystal is taken as perfectly ordered, and any mixing of its elements on one kind of site, as in a solid solution, would usually lower the conductivity, and greatly if their masses differ widely.", "The conductivity is a mean over directions, for the perfect lattice as it is at 0 K, whether or not that survives to this temperature.", "The force constants were fitted to the forces in 100 randomly displaced supercells, without the long-range forces of Born charges, which need a gap.", "The forces are those of the ferromagnetic state that was calculated, at 0 K. Heat that the spins carry is left out, and so is their scattering of phonons. That scattering would lower the lattice's part, above all where the spins are disordered.", "The strongest bonds set the cubic forces' share, which says little of a loosely held atom.", "The carriers' medians are weighted by the heat that each mode carries, and that of the free path needn't be the product of the other two. These medians follow whichever modes still carry the heat, so more scattering can raise them.", "Branches are counted from the lowest at each wavevector.", "The phonons' mesh has 486 wavevectors, and a listed mode's share of the heat is that of all its equivalent wavevectors together. The modes nearest Γ also stand for the longer waves that the mesh misses, so their shares, and those of the lowest frequencies, depend on the mesh.", "Tunnelling between branches is in the conductivity, and is left out of the shares of the heat and of the medians.", "An element's sites are numbered in the order in which the structure lists them.", "The heat capacity and the diffusivity too are the vibrations' alone.", "The supercells' electrons are smeared by 0.2 eV, which weakens any anomaly that comes from the Fermi surface.", "Wavevectors q are in the reciprocal axes of the conventional cell. After ≡ comes the shortest equivalent one.", "The values leave out spin–orbit coupling.", "The remaining notes are on the crystal's structure and ground state.", "r²SCAN+U can choose the wrong magnetic order, or give one to a crystal that really has none."], "caution": "Some of these results are doubtful; see the notes after them.", "values": {"conductivity_W_per_m_K": 3.0, "conductivity_by_axis_W_per_m_K": {"a": 3.0, "b": 2.9, "c": 3.1}, "isotopically_pure_conductivity_W_per_m_K": 3.0, "conductivity_in_100_nm_grains_W_per_m_K": 2.3, "conductivity_by_axis_within_one_100_nm_grain_W_per_m_K": {"a": 2.4, "b": 2.2, "c": 2.4}, "frequency_below_which_heat_is_carried_in_100_nm_grains_cm-1": {"50%": 68, "90%": 235}, "percent_of_heat_by_the_lowest_three_branches_in_100_nm_grains": 65, "lattice_thermal_diffusivity_mm2_per_s": 1.2, "isochoric_heat_capacity_MJ_per_m3_K": 2.56, "heat_carriers": {"median_free_path_nm": 21, "median_speed_km_per_s": 3.0, "median_lifetime_ps": 7.3, "percent_of_heat_capacity_that_carries_half_the_heat": 0.65}, "frequency_below_which_heat_is_carried_cm-1": {"50%": 56, "90%": 203}, "percent_of_heat_by_frequency_cm-1": {"0 to 50": 39, "50 to 100": 37, "100 to 150": 8, "150 to 200": 6, "200 to 250": 4, "250 to 300": 1, "300 to 350": 2, "over 350": 4}, "percent_of_heat_by_branch": {"1": 23, "2": 29, "3": 21, "4": 3, "5": 1, "6": 1, "7 to 42": 22}, "modes_that_carry_the_most_heat": [{"branch": 3, "at": "q = (0, 0, 1/9)", "equivalent_wavevectors": 2, "frequency_cm-1": 37, "speed_km_per_s": 5.5, "lifetime_ps": 25, "percent_of_heat": 4.0}, {"branch": 3, "at": "q = (1/9, 0, 0)", "equivalent_wavevectors": 2, "frequency_cm-1": 38, "speed_km_per_s": 5.5, "lifetime_ps": 23, "percent_of_heat": 3.7}, {"branch": 3, "at": "q = (0, 1/3, 0)", "equivalent_wavevectors": 2, "frequency_cm-1": 53, "speed_km_per_s": 5.8, "lifetime_ps": 13, "percent_of_heat": 3.5}, {"branch": 2, "at": "q = (0, 0, 1/9)", "equivalent_wavevectors": 2, "frequency_cm-1": 22, "speed_km_per_s": 3.3, "lifetime_ps": 54, "percent_of_heat": 3.2}, {"branch": 3, "at": "q = (0, 1/3, 1/9)", "equivalent_wavevectors": 4, "frequency_cm-1": 63, "speed_km_per_s": 5.3, "lifetime_ps": 8.7, "percent_of_heat": 2.9}, {"branch": 2, "at": "q = (1/9, 0, 0)", "equivalent_wavevectors": 2, "frequency_cm-1": 21, "speed_km_per_s": 3.2, "lifetime_ps": 47, "percent_of_heat": 2.6}, {"branch": 1, "at": "q = (0, 1/3, 0)", "equivalent_wavevectors": 2, "frequency_cm-1": 27, "speed_km_per_s": 3.0, "lifetime_ps": 34, "percent_of_heat": 2.4}, {"branch": 3, "at": "q = (1/9, 0, 1/9)", "equivalent_wavevectors": 4, "frequency_cm-1": 52, "speed_km_per_s": 5.2, "lifetime_ps": 8.8, "percent_of_heat": 2.4}], "heat_capacity_weighted_anharmonic_linewidth_percent_of_frequency": 4.9, "cubic_forces_at_classical_thermal_displacements_percent_of_harmonic": 17, "four_phonon_percent_of_heat_carrying_phonons_scattering": 13, "tunnelling_percent_of_conductivity": 15}, "structure": {"cell": {"a": 5.547, "b": 12.468, "c": 5.552}, "sites": [["Sr", "4i", 0, 0.3561, 0], ["Sr", "4j", 0, 0.1429, 0.5], ["Fe", "2a", 0, 0, 0], ["Pt", "2c", 0.5, 0, 0.5], ["O", "4i", 0, 0.1576, 0], ["O", "4j", 0, 0.337, 0.5], ["O", "8o", 0.2489, 0, 0.2483]], "relaxed_in": "r²SCAN+U (U = 2.5 eV on Fe)", "starting_structure": "a calculated one, made by putting other elements into a structure from the Materials Project or the Crystallography Open Database and relaxing it with the learned potential PET-OMat"}, "ground_state": {"method": "r²SCAN+U", "program": "dft", "energy_above_hull_meV_per_atom": 6, "magnetic_order": "ferromagnetic", "kind_of_order_is_decided_in_this_method": false}, "notes_on_the_results": {"notes": ["In r²SCAN+U the crystal has no gap, or one of under 0.1 eV. Heat that electrons carry, which is most of a good metal's, is left out, and so is their scattering of phonons. In our test, InAs, InSb and black phosphorus, whose calculated gaps are under 0.1 eV, came within 13% of their measured conductivities. Cu, TiC and θ-TaN came within 15% of the lattice's part in published calculations that have that scattering, but W was 4 times as high. Al was about 2 to 3.5 times as high as published even without it. TiN, HfN, TaC and NbC, which were checked for their high values, were 4 to 9 times as high as published lattice parts.", "The conductivity would be 21% higher without four-phonon scattering, and unchanged in the relaxation-time approximation.", "Our own correction for the longest sound waves, which phono3py's mesh samples poorly, gives 14% of the conductivity.", "The grains' walls are taken to scatter every phonon. The conductivity in grains includes 0.45 W/(m K) of tunnelling, which was calculated again with the walls' scattering added to the modes' widths. The values by axis within one grain include tunnelling.", "Tunnelling isn't calculated again for the mean values without four-phonon scattering and with one isotope of each element, but is held at 0.45 W/(m K).", "By the fitted force constants, the lowest optical mode at Γ is 67 cm⁻¹, with 68% of its kinetic energy on O (29% on O3 and 21% on O1) and 32% on Sr (20% on Sr2 and 11% on Sr1); and the lowest mode of the waves that double the cell, at the zone-boundary point q = (1, 0, 0) ≡ (0, 1, 0), is 64 cm⁻¹, moving the atoms mostly along c, with 42% of its kinetic energy on Sr (22% on Sr2 and 20% on Sr1), 32% on Pt and 17% on O (11% on O3). A mode can be low because its atoms are heavy, so these shares needn't show which atom is held most loosely.", "At 300 K its phonons are strongly damped. Heat then also shifts their frequencies, which is left out, and can change the value by a third or more.", "A separate calculation of its harmonic spectrum, by frozen waves, found no imaginary mode at its own wavevectors.", "The remaining notes are on the crystal's structure and ground state.", "The magnetic order is undecided, since the lowest states are too close to rank with confidence.", "The ground state's Fermi level lies about 0.4 eV below a gap of about 0.9 eV, with 1 hole between them for every 14 atoms.", "The crystal comes out as a metal with its U, which suits insulators: a U favours moments, and an order of charges or orbitals that would open a gap can be missed.", "Spin–orbit coupling takes the ground state's density of states at the Fermi level from 0.40 to 0.49 per eV per atom."]}, "run_times": {"this_property": ["Drawing of randomly displaced supercells: 2 s on 4 vCPUs (AMD EPYC).", "r²SCAN+U single point, 104 runs (spin-polarised): from 38 s (42 atoms, 30 k-points) to 5.2 min (56 atoms, 3×3×3 k-mesh) on 16 vCPUs (AMD EPYC), summing to 2.5 h.", "phono3py and FourPhonon, phonon Boltzmann transport with three-phonon scattering and randomly sampled four-phonon processes, after a fit of force constants to given forces (14 atoms, 486 three-phonon q-points): 4.8 min on 16 vCPUs (AMD EPYC).", "Together these used 42 vCPU-hours."]}}